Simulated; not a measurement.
{"formula": "Ba2BiInO6", "space_group": "Fm-3m", "property": "spin–orbit splittings at the band edges", "method": {"name": "r²SCAN with spin–orbit coupling", "program": "dft", "known_error": "In our tests on 11 semiconductors with no atom heavier than tellurium, r²SCAN's split-off energies were typically 5% under the measured ones (in Carrier and Wei, arXiv:cond-mat/0403409), while its gaps are usually too narrow, and its spin splittings have had only one test against measurement (Sakano et al., arXiv:1205.3005)."}, "notes": ["The bands, and so the gap, were made self-consistent with spin–orbit coupling, with no atom moved.", "The crystal has an inversion, which with time reversal keeps every level twofold, so no band's spins are split.", "The remaining notes are on the crystal's structure and ground state.", "The ground state's two gaps alone don't show whether spin–orbit coupling has inverted the bands.", "The gap of an oxide of Zn, Cd, In or tetravalent Sn in r²SCAN is often half the real one."], "structure": {"cell": {"a": 8.463}, "sites": [["Ba", "8c", 0.25, 0.25, 0.25], ["Bi", "4a", 0, 0, 0], ["In", "4b", 0.5, 0.5, 0.5], ["O", "24e", 0.247, 0, 0]], "relaxed_in": "r²SCAN", "starting_structure": "a calculated one from the Materials Cloud three-dimensional crystals database, as copied in the data set Massive Atomic Diversity"}, "values": {"r²SCAN_gap_without_the_coupling_eV": 0.08, "r²SCAN_gap_with_the_coupling_eV": 0.11, "valence_top_at": "Γ", "conduction_bottom_at": "Γ", "valence_spin_splitting_meV": 0, "valence_spin_splitting_coefficient_α_eV_Å": 0, "conduction_spin_splitting_meV": 0, "conduction_spin_splitting_coefficient_α_eV_Å": 0}, "ground_state": {"method": "r²SCAN", "program": "dft", "energy_above_hull_meV_per_atom": 0, "magnetic_order": "none"}, "notes_on_the_results": {"notes": ["Without the coupling, the valence edge at Γ is a threefold level. With it, the second pair of levels there lies under 1 meV lower than the first, and the third 18 meV lower. The closest fit to one threefold level has a split-off energy of 18 meV. That doesn't count as a value, since without the coupling another level lies only 167 meV beyond it, and may be among those pairs.", "Without the coupling, the conduction edge isn't a threefold level that lies clear of the other bands, so it gets no split-off energy."]}, "run_times": {"this_property": ["r²SCAN+SOC single point with band energies (10 atoms, 6×6×6 k-mesh, with a search for the band edges): 27 s on 16 vCPUs (Intel Xeon)."]}}